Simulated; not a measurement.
{"formula": "Na4CrV3O8", "space_group": "C2/m", "property": "band gap", "method": {"name": "HSE06, without phonons or spin–orbit coupling", "program": "dft", "known_error": "In our tests on 44 magnetic insulators of 3d metals, HSE06 missed the measured gap, mostly an edge of absorption, by 0.7 eV on average, and was usually too wide."}, "notes": ["Whether the gap is direct is left open, since the calculated cell is nearly 4 copies of a smaller one, whose bands it folds together.", "HSE06 can hold up moments and open a false gap in a compound that is really a metal, as many with one d electron or a mixed valence are.", "The remaining notes are on the crystal's structure and ground state.", "r²SCAN+U can choose the wrong magnetic order, or give one to a crystal that really has none.", "With a U, an order of the d orbitals can distort a crystal far more than it really does."], "caution": "The crystal's structure or ground state is in some doubt; see the notes after the results.", "structure": {"cell": {"a": 10.485, "b": 5.945, "c": 6.355, "beta": 122.96}, "sites": [["Na", "2a", 0, 0, 0], ["Na", "2b", 0, 0.5, 0], ["Na", "4e", 0.25, 0.25, 0], ["Cr", "2c", 0, 0, 0.5], ["V", "2d", 0, 0.5, 0.5], ["V", "4f", 0.25, 0.25, 0.5], ["O", "4i", 0.2315, 0, 0.6997], ["O", "4i", 0.2613, 0, 0.2971], ["O", "8j", 0.0129, 0.2506, 0.2975]], "relaxed_in": "r²SCAN+U (U = 1 eV on Cr and 1 eV on V)", "starting_structure": "a guess, made by putting other elements into another crystal's structure, and relaxing or resizing it with learned potentials"}, "values": {"band_gap_eV": 2.49, "gap_type": null, "least_direct_gap_eV": null, "sizes_of_the_largest_moments_within_atomic_spheres_μB": {"Cr": 2.47, "V": 1.53}}, "ground_state": {"method": "r²SCAN+U", "program": "dft", "energy_above_hull_meV_per_atom": 5, "band_gap_eV": 1.05, "magnetic_order": "ferrimagnetic", "kind_of_order_is_decided_in_this_method": false}, "notes_on_the_results": {"notes": ["The remaining notes are on the crystal's structure and ground state.", "The crystal's relaxation began in space group R-3m with 16 atoms in the primitive cell, and didn't keep that symmetry.", "The magnetic order is undecided, since the runs disagree on how the lowest states rank.", "Against the structure on which the magnetic orders were first compared, the lowest one's relaxation strains the crystal by up to 1.4% and shifts atoms by up to 0.05 Å."]}, "run_times": {"this_property": ["HSE06 single point with band energies (16 atoms, 48 k-points, bands at 3 k-points, spin-polarised): 88 s on 16 vCPUs (Intel Xeon)."]}}